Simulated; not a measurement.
{"formula": "GaCrWO6", "space_group": "P4_2nm", "property": "band gap and magnetic moments under pressure", "method": {"name": "r²SCAN+U (U = 1 eV on Cr and 3 eV on W), from cells of slightly less and more volume with the shape and atoms relaxed, at 0 K", "program": "dft", "known_error": "In our tests of r²SCAN on nine mostly stiff crystals without moments, the gap's dE/d ln V was on average 1.0 eV from the measured one and its dE/dP 7 meV per GPa, though a soft crystal's error per GPa can be many times that, and those tests say nothing of a magnet's slopes."}, "notes": ["The slopes leave out spin–orbit coupling, which can change them.", "The remaining notes are on the crystal's structure and ground state.", "In our tests on oxides, the gap in r²SCAN with a U missed measured ones by 0.5 eV on average, and was about as often too wide as too narrow.", "r²SCAN+U can choose the wrong magnetic order, or give one to a crystal that really has none."], "structure": {"cell": {"a": 4.581, "c": 8.903}, "sites": [["Ga", "2a", 0, 0, 0], ["Cr", "2a", 0, 0, 0.3296], ["W", "2a", 0, 0, 0.6637], ["O", "4c", 0.1945, 0.1945, 0.8259], ["O", "4c", 0.1959, 0.1959, 0.5044], ["O", "4c", 0.2007, 0.2007, 0.1639]], "relaxed_in": "r²SCAN+U (U = 1 eV on Cr and 3 eV on W)", "starting_structure": "a calculated one from the Alexandria database"}, "values": {"gap_slope_with_pressure_meV_per_GPa": -6.3, "gap_slope_with_log_volume_eV": 1.43, "least_direct_gap_slope_with_log_volume_eV": 1.43, "log_moment_slope_with_log_volume": 0.21, "hydrostatic_bulk_modulus_GPa": 229}, "ground_state": {"method": "r²SCAN+U", "program": "dft", "energy_above_hull_meV_per_atom": 17, "band_gap_eV": 2.07, "band_gap_with_spin_orbit_eV": 2.02, "magnetic_order": "antiferromagnetic"}, "notes_on_the_results": {"notes": ["With 2% less and more volume (steps of 0.02 in ln V), and the shape and atoms relaxed, in the same magnetic order, the pressure changes by +4.81 and −4.35 GPa, which is a bulk modulus of 229 GPa. Each 1% of volume changes a by 0.38% and c by 0.25%.", "The r²SCAN+U gap changes by −32 meV when squeezed and by +25 meV when stretched, so dE/d ln V is 1.43 eV and dE/dP is −6.3 meV per GPa.", "The gap stays direct, so the least direct gap has nearly the same slope.", "The integral of the spin density's size, which is 0.35 μB per atom, changes by −0.41% when squeezed and by +0.42% when stretched, so d ln m/d ln V is 0.21."]}, "run_times": {"this_property": ["r²SCAN+U relaxation in a fixed cell, 5 runs (36 atoms, 147 k-points, spin-polarised): from 48 s (3 steps) to 70 s (4 steps) on 16 vCPUs (AMD EPYC), summing to 4.8 min.", "r²SCAN+U single point with band energies, 3 runs (36 atoms, 147 k-points, bands at 31 k-points, spin-polarised): 40 to 51 s each on 16 vCPUs (AMD EPYC), summing to 2.4 min.", "Together these used 1.9 vCPU-hours."]}}